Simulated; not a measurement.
{"formula": "Na3Fe2PdO6", "space_group": "C2/m", "property": "Bader charges", "method": {"name": "r²SCAN+U (U = 2.5 eV on Fe), with Bader's analysis of the density", "program": "our DFT code", "known_error": "In our tests on over 100 crystals, our DFT code's and VASP's mean charges of an element differed by 0.01 e in the median, and by about 0.3 e at most, in perchlorates, where our DFT code's match a calculation with all the electrons."}, "notes": ["A Bader charge is not an oxidation state: in a salt it's usually smaller, and in an alloy it also counts how the atoms share the space.", "Our own script averages the atoms' charges, and gives any maximum of the density on a bond between two like atoms of a non-metal or metalloid to those atoms.", "The remaining notes are on the crystal's structure and ground state.", "r²SCAN+U can choose the wrong magnetic order, or give one to a crystal that really has none."], "caution": "The crystal's structure or ground state is in some doubt; see the notes after the results.", "structure": {"cell": {"a": 5.407, "b": 9.059, "c": 5.678, "beta": 110.19}, "sites": [["Na", "2a", 0, 0, 0], ["Na", "4g", 0, 0.3358, 0], ["Fe", "4h", 0, 0.1632, 0.5], ["Pd", "2d", 0, 0.5, 0.5], ["O", "4i", 0.2121, 0, 0.7193], ["O", "8j", 0.2354, 0.3307, 0.6986]], "relaxed_in": "r²SCAN+U (U = 2.5 eV on Fe)", "starting_structure": "a calculated one from the Alexandria database"}, "values": {"mean_charges_e": {"Na": 0.86, "Fe": 1.88, "Pd": 1.16, "O": -1.25}, "mean_basin_volumes_Å3": {"Na": 7.6, "Fe": 7.8, "Pd": 12.9, "O": 13.2}}, "ground_state": {"method": "r²SCAN+U", "program": "our DFT code", "energy_above_hull_meV_per_atom": 36, "magnetic_order": "antiferromagnetic"}, "notes_on_the_results": {"notes": ["The remaining notes are on the crystal's structure and ground state.", "The crystal has moments on Pd, which has no U, and in our tests on such compounds the gap in r²SCAN+U was typically a third of HSE06's."]}, "run_times": {"this_property": ["Our DFT code, r²SCAN+U single point with Bader charges (24 atoms, 147 k-points, spin-polarised): 60 s on 16 vCPUs (Intel Xeon)."]}}